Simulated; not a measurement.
{"formula": "LaScO2Te", "space_group": "Cmcm", "property": "effective masses", "method": {"name": "r²SCAN without spin–orbit coupling or phonons, as the bare bands' conductivity masses, averaged over each edge's carriers at 300 K", "program": "The DFT code and BoltzTraP2 26.3.1", "known_error": "In our tests against HSE06 with spin–orbit coupling, r²SCAN's mean masses were 8% off for the electrons of 12 semiconductors and 13% off for the holes of nine, which were mostly too light."}, "notes": ["A carrier's mass is the harmonic mean over directions.", "The distance to the next band is the least at one k-point, among the states within 0.1 eV of the edge.", "Spin–orbit coupling on its heavy atoms can change the masses markedly.", "Coordinates of k are in the reciprocal axes of the conventional cell.", "The remaining notes are on the crystal's structure and ground state.", "The gap in r²SCAN is typically 20 to 30% too narrow, by our tests.", "With spin–orbit coupling a gap in r²SCAN is usually too narrow, so it needn't be nearer the real one than the gap without."], "caution": "Some of these results are doubtful; see the notes after them.", "values": {"electron_mass_mₑ": 2.5, "electron_masses_by_direction_mₑ": {"along b": 1.8, "along c": 2.9, "along a": 3.5}, "electron_density_of_states_mass_mₑ": 3.3, "effective_density_of_conduction_states_at_300_K_per_cm3": 1.5e+20, "conduction_bottom_at": "zone-boundary point k = (0, 1, 0)", "distance_to_the_next_conduction_band_eV": 0.19, "hole_mass_mₑ": 0.53, "hole_masses_by_direction_mₑ": {"along a": 0.37, "along c": 0.39, "along b": 2.7}, "hole_density_of_states_mass_mₑ": 2.8, "effective_density_of_valence_states_at_300_K_per_cm3": 1.2e+20, "valence_top_at": "near k = (0.29, 0, 0.29)", "distance_to_the_next_valence_band_eV": 0.06}, "structure": {"cell": {"a": 5.635, "b": 12.644, "c": 5.538}, "sites": [["La", "4c", 0, 0.1035, 0.25], ["Sc", "4c", 0, 0.4358, 0.25], ["O", "8e", 0.2677, 0, 0], ["Te", "4c", 0, 0.7507, 0.25]], "relaxed_in": "r²SCAN", "starting_structure": "a calculated one from the Alexandria database"}, "ground_state": {"method": "r²SCAN", "program": "dft", "energy_above_hull_meV_per_atom": 86, "magnetic_order": "none"}, "notes_on_the_results": {"notes": ["With spin–orbit coupling the valence top is at Γ, so the holes' masses may differ from these."]}, "run_times": {"this_property": ["r²SCAN single point with band energies, 2 runs (10 atoms, 48 k-points): 8 s (bands at 1 k-point) and 14 s (bands at 58 k-points) on 4 vCPUs (AMD EPYC).", "r²SCAN single point with band energies, 5 runs (10 atoms, 48 k-points): from 10 s (bands at 260 k-points) to 20 s (bands at 320 k-points) on 16 vCPUs (AMD EPYC), summing to 71 s.", "BoltzTraP2, band interpolation and Boltzmann transport (10 atoms, 4 bands, 823 irreducible k-points): 22 s on 4 vCPUs (AMD EPYC).", "Together these used 22 vCPU-minutes."]}}